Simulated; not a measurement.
{"material": "amorphous SiO₂/largely crystalline HfO₂ with an oxide layer of 50% Dy and 50% Ra, at 3.6×10¹⁴ cations/cm²", "family": "thinner and thicker dipole layers between amorphous silica and largely crystalline hafnia", "design": {"dopant": "Ra", "codopant": "Dy", "share": 50, "cations": 4}, "added_cations_1e14_per_cm2": {"Dy": 1.81, "Ra": 1.81}, "method": "Learned potentials made this structure. NEP89 quenched the two films, and PET-MAD relaxed them, and then, with every mass set to 25 u, melted the middle of the stack at 5000 K, held it at 3200 K for 4.5 ps, cooled it to 1400 K in 9 ps and then to 100 K, and relaxed it. r²SCAN in our DFT code at 500 eV (PAW, Γ point, dipole correction) then relaxed it for up to 12 steps, towards 0.12 eV/Å. Atoms tagged 0 stayed where the potentials put them, and those tagged 2 moved as one body. The undoped stacks' and crystalline oxides' values were calculated beforehand in our DFT code, with the same PAW files. A threshold shift is the vacuum step of a blank, which is the same stack with a layer of HfO₂, less this stack's. The learned potential is poor for open 4f shells, so it melted Y in place of Dy, and only the DFT relaxation tells the two apart. There Dy is trivalent, with its 4f electrons held in the core, so their levels are left out of the gap. The blank's layer has as many cations as this one. What HSE06 adds to the blank is taken from a blank with eight. No cell was tested for whether bonds still join the silica to the hafnia.", "check_against_measurements": "At this dose the method failed its check. With La, Al and Y, mean shifts from the blank were 0.165 V off, where predicting no shift gives 0.166, though the three came out in the measured order. From the stack with no layer, which wasn't the check's zero, they were 0.05 V off. The measured values were interpolated or scaled from other doses, and the other elements and quantities are unchecked at this one. Measured with Dy alone, in other stacks: about −0.25 V from a 1 nm cap, of which an unknown share reached the interface (Van Elshocht et al., Journal of Vacuum Science and Technology B 27, 209, 2009). No measured shift was compared for Ra.", "limits": "There is no silicon channel, gate metal or fixed charge, and the layer was put at the interface by hand. The potentials have no explicit long-range electrostatics. PET-MAD's energies favour large dipoles more than r²SCAN's do, so it probably exaggerates differences between layers. The slab's free faces can set its gap. The melt's height is fixed by an assumed volume for each oxide, which the added thickness mostly repeats.", "note": "This is one small glass. Its step scatters from glass to glass by 0.6 to 1.2 V, depending on the layer, so only the mean of many is a prediction. A state's shares are as our DFT code divides it among the atoms, and another division would give other shares.", "caution": "Some of these results are doubtful; see the notes after them.", "zero_of_the_shifts": "The blank only adds HfO₂ to HfO₂, which should shift nothing, yet its vacuum step lies 0.21 ± 0.05 V from that of the stack with no layer, for an unknown cause. So the zero of these shifts is unsure by about that much, and those from the blank were mostly more negative than the measured ones.", "threshold_shift_of_all_cells_V": {"mean": -0.518, "standard_error": 0.079, "cells": 128, "mean_from_the_stack_with_no_layer": -0.305}, "r2SCAN": {"vacuum_step_hafnia_less_silica_eV": -1.136, "slab_gap_eV": 4.014, "highest_filled_state_shares": {"O": 0.92, "Si": 0.04, "Hf": 0.0, "Ra": 0.04, "Dy": 0.0}, "lowest_empty_state_shares": {"O": 0.4, "Si": 0.0, "Hf": 0.57, "Ra": 0.0, "Dy": 0.03}, "threshold_shift_V": 0.214, "largest_force_left_eV_per_angstrom": 0.501, "dopants": {"Dy": {"effective_coordination_number": 5.75, "oxygen_bond_angstrom": 2.294, "share_of_its_oxygens_on_Si": 0.22, "share_of_its_oxygens_on_Hf": 0.89}, "Ra": {"effective_coordination_number": 5.86, "oxygen_bond_angstrom": 2.771, "share_of_its_oxygens_on_Si": 0.57, "share_of_its_oxygens_on_Hf": 0.71}}, "Si_O_Si_bridges": 43, "oxygens_on_one_Si": 10, "O_O_bonds": 0}, "structure_from_the_learned_potentials": {"cell_angstrom": [10.5, 10.5, 28.0], "elements": "O O Si Si Si O O O Si O O Si O O Si O Si O Si Si O O O O O Si O Si O O O O Si O Si Si O O Si O O O O Si O O O O O O Si O O Si O O O O O O Si O Si O Si Si O O O Si Si O O O O O O O Hf O O Hf O Hf O Hf Hf O Hf O Hf Hf O O Hf O O O Hf O O O O O O Hf O O Hf O O Hf O O Hf O Hf O Hf O Hf Hf Hf O Hf O Hf O O O Hf O O O O O O O O O Hf O O Hf O O O Ra Ra O O Dy Dy", "tags": "111000111001100110111010000111100000001000100111101011110011111010111000221111211121221112211211222122211221112111112111122122111212121122111112111111111", "positions_angstrom": [[5.929, 8.541, 10.239], [10.42, 1.388, 9.116], [0.312, 5.508, 10.867], [5.177, 0.056, 6.884], [10.236, 8.836, 7.27], [8.065, 0.122, 8.583], [2.559, 3.134, 13.682], [1.52, 10.168, 10.387], [6.273, 2.321, 11.319], [1.141, 4.42, 7.663], [4.697, 5.555, 5.703], [1.218, 3.723, 12.953], [7.864, 2.653, 11.137], [2.021, 5.082, 5.298], [1.091, 3.98, 6.097], [8.054, 0.097, 13.381], [2.679, 0.317, 11.348], [6.965, 6.523, 6.846], [9.468, 0.081, 9.416], [4.789, 4.618, 9.512], [1.059, 6.104, 9.565], [5.476, 10.496, 8.447], [8.345, 6.906, 9.277], [4.266, 1.364, 6.485], [8.49, 2.088, 6.854], [3.159, 6.142, 5.829], [2.283, 10.496, 5.513], [5.454, 10.081, 10.004], [1.469, 4.911, 11.856], [2.392, 1.828, 10.647], [5.394, 3.36, 10.374], [9.384, 10.019, 6.474], [2.674, 8.983, 6.027], [4.204, 9.258, 6.604], [2.622, 1.268, 6.497], [8.585, 3.684, 6.51], [8.774, 4.814, 7.691], [2.877, 6.382, 7.416], [1.463, 1.073, 9.485], [6.706, 0.15, 6.277], [2.934, 7.616, 5.145], [1.292, 8.655, 6.858], [9.281, 0.265, 10.984], [8.154, 0.487, 7.005], [1.854, 2.555, 5.918], [8.309, 8.58, 11.61], [3.184, 4.519, 9.225], [9.081, 5.414, 15.509], [4.907, 6.052, 10.252], [9.471, 7.399, 7.077], [2.932, 3.357, 15.277], [7.084, 4.106, 5.919], [7.12, 6.406, 11.462], [9.06, 3.36, 11.929], [6.253, 0.756, 10.799], [4.97, 7.577, 12.521], [10.009, 3.853, 5.664], [5.543, 4.683, 8.067], [10.273, 9.624, 13.244], [9.934, 6.744, 11.476], [8.433, 7.134, 10.884], [0.482, 1.582, 15.019], [9.0, 9.88, 12.28], [2.164, 1.002, 8.057], [5.655, 7.152, 11.177], [2.068, 5.464, 8.479], [9.628, 4.403, 10.785], [4.05, 10.151, 10.834], [5.799, 2.344, 12.864], [8.352, 6.4, 7.709], [6.032, 5.204, 6.593], [10.206, 9.215, 8.85], [9.31, 3.454, 21.21], [1.805, 10.315, 20.592], [7.436, 9.28, 19.021], [3.295, 1.824, 15.715], [7.457, 7.016, 17.626], [2.287, 10.377, 17.623], [3.247, 8.715, 21.04], [0.593, 4.468, 14.237], [7.644, 4.538, 19.212], [5.945, 7.59, 18.776], [9.889, 8.799, 22.855], [5.81, 3.888, 19.826], [1.835, 1.72, 22.516], [3.016, 1.679, 20.854], [2.037, 0.317, 14.853], [4.996, 5.893, 19.917], [4.27, 0.874, 17.301], [4.064, 3.497, 21.006], [8.622, 1.536, 21.006], [0.595, 0.248, 18.831], [10.179, 5.255, 19.163], [6.746, 4.871, 21.751], [5.841, 0.033, 19.961], [1.945, 1.922, 19.024], [9.701, 7.149, 20.969], [7.148, 7.862, 22.781], [5.872, 6.735, 21.83], [3.813, 9.803, 15.656], [9.816, 10.29, 20.715], [1.44, 3.671, 20.717], [1.916, 8.767, 22.67], [4.908, 3.959, 18.097], [2.634, 0.188, 12.947], [0.562, 7.041, 22.43], [1.659, 6.93, 20.732], [9.826, 1.898, 19.29], [8.859, 8.655, 17.579], [2.374, 5.144, 18.899], [1.828, 5.146, 22.739], [9.464, 0.063, 15.003], [7.457, 3.87, 16.532], [4.688, 7.018, 17.237], [8.629, 5.328, 17.465], [9.913, 3.469, 17.214], [8.655, 5.358, 20.971], [8.431, 3.764, 13.387], [0.886, 3.58, 18.633], [2.092, 3.953, 16.578], [0.981, 6.924, 18.706], [2.959, 5.291, 21.031], [0.447, 3.503, 22.411], [5.99, 1.434, 16.56], [8.318, 8.658, 21.376], [9.831, 1.538, 22.698], [3.199, 8.563, 17.164], [2.098, 6.892, 16.924], [9.97, 6.956, 17.301], [7.315, 10.452, 21.374], [3.697, 5.233, 17.256], [9.852, 5.329, 22.751], [0.145, 8.772, 18.76], [5.332, 8.506, 20.593], [7.353, 7.021, 20.354], [2.89, 8.159, 19.13], [3.877, 6.882, 22.092], [4.243, 0.139, 21.278], [4.546, 1.463, 19.193], [4.991, 9.553, 18.152], [9.554, 3.52, 15.119], [6.957, 1.957, 19.797], [0.902, 9.406, 15.516], [0.623, 10.388, 22.304], [8.514, 8.903, 15.663], [8.378, 1.783, 15.375], [0.053, 2.7, 12.391], [0.14, 7.123, 14.46], [5.596, 9.657, 13.652], [9.526, 0.173, 17.333], [4.276, 4.278, 15.414], [6.336, 2.949, 14.89], [8.1, 2.007, 17.623]]}, "structure_after_r2SCAN": {"cell_angstrom": [10.5, 10.5, 28.0], "elements": "O O Si Si Si O O O Si O O Si O O Si O Si O Si Si O O O O O Si O Si O O O O Si O Si Si O O Si O O O O Si O O O O O O Si O O Si O O O O O O Si O Si O Si Si O O O Si Si O O O O O O O Hf O O Hf O Hf O Hf Hf O Hf O Hf Hf O O Hf O O O Hf O O O O O O Hf O O Hf O O Hf O O Hf O Hf O Hf O Hf Hf Hf O Hf O Hf O O O Hf O O O O O O O O O Hf O O Hf O O O Ra Ra O O Dy Dy", "tags": "111000111001100110111010000111100000001000100111101011110011111010111000221111211121221112211211222122211221112111112111122122111212121122111112111111111", "positions_angstrom": [[5.954, 8.587, 10.282], [10.398, 1.418, 9.041], [0.216, 5.539, 10.733], [5.177, 0.056, 6.884], [10.236, 8.836, 7.27], [8.065, 0.122, 8.583], [2.183, 3.096, 13.595], [1.443, 10.208, 10.354], [6.159, 2.354, 11.323], [1.141, 4.42, 7.663], [4.697, 5.555, 5.703], [0.915, 3.789, 12.891], [7.733, 2.664, 10.991], [2.021, 5.082, 5.298], [1.091, 3.98, 6.097], [7.87, 0.27, 13.191], [2.642, 0.326, 11.277], [6.965, 6.523, 6.846], [9.478, 0.099, 9.383], [4.769, 4.646, 9.501], [1.047, 6.174, 9.507], [5.476, 10.496, 8.447], [8.274, 6.946, 9.263], [4.266, 1.364, 6.485], [8.49, 2.088, 6.854], [3.159, 6.142, 5.829], [2.283, 10.496, 5.513], [5.413, 10.094, 10.003], [1.278, 4.955, 11.821], [2.373, 1.848, 10.606], [5.299, 3.38, 10.366], [9.384, 10.019, 6.474], [2.674, 8.983, 6.027], [4.204, 9.258, 6.604], [2.622, 1.268, 6.497], [8.585, 3.684, 6.51], [8.774, 4.814, 7.691], [2.877, 6.382, 7.416], [1.429, 1.114, 9.458], [6.706, 0.15, 6.277], [2.934, 7.616, 5.145], [1.292, 8.655, 6.858], [9.294, 0.327, 10.94], [8.154, 0.487, 7.005], [1.854, 2.555, 5.918], [8.387, 8.636, 11.687], [3.161, 4.542, 9.249], [8.493, 5.648, 15.306], [4.931, 6.097, 10.183], [9.471, 7.399, 7.077], [2.39, 3.415, 15.212], [7.084, 4.106, 5.919], [7.08, 6.521, 11.511], [8.912, 3.485, 11.672], [6.118, 0.781, 10.844], [4.79, 7.571, 12.474], [10.009, 3.853, 5.664], [5.543, 4.683, 8.067], [10.181, 9.938, 13.353], [9.854, 6.737, 11.404], [8.372, 7.22, 10.868], [0.19, 1.511, 15.066], [8.961, 10.034, 12.269], [2.164, 1.002, 8.057], [5.594, 7.192, 11.18], [2.068, 5.464, 8.479], [9.57, 4.417, 10.482], [3.95, 10.091, 10.712], [5.668, 2.425, 12.856], [8.352, 6.4, 7.709], [6.032, 5.204, 6.593], [10.206, 9.215, 8.85], [8.774, 3.618, 21.03], [1.268, 10.478, 20.411], [6.968, 9.445, 18.89], [2.958, 1.924, 15.558], [6.898, 7.237, 17.414], [1.811, 10.578, 17.452], [2.71, 8.879, 20.86], [0.311, 4.526, 14.215], [7.108, 4.698, 19.016], [5.376, 7.766, 18.589], [9.352, 8.962, 22.674], [5.262, 4.033, 19.651], [1.298, 1.883, 22.336], [2.479, 1.842, 20.673], [1.727, 0.308, 14.662], [4.457, 6.061, 19.743], [3.823, 0.959, 17.158], [3.528, 3.66, 20.826], [8.085, 1.699, 20.825], [0.1, 0.422, 18.642], [9.639, 5.417, 19.016], [6.209, 5.034, 21.57], [5.316, 0.194, 19.801], [1.406, 2.085, 18.884], [9.165, 7.312, 20.789], [6.611, 8.025, 22.601], [5.336, 6.898, 21.649], [3.558, 9.986, 15.596], [9.279, 10.453, 20.535], [0.903, 3.834, 20.536], [1.379, 8.93, 22.49], [4.384, 4.122, 17.931], [2.616, 0.185, 12.864], [0.025, 7.205, 22.25], [1.122, 7.094, 20.551], [9.311, 2.08, 19.109], [8.337, 8.831, 17.405], [1.841, 5.286, 18.772], [1.291, 5.309, 22.559], [8.984, 0.416, 14.936], [6.87, 4.099, 16.36], [4.132, 7.178, 17.052], [8.061, 5.538, 17.302], [9.356, 3.719, 17.019], [8.118, 5.522, 20.791], [8.309, 4.161, 13.01], [0.342, 3.735, 18.456], [1.582, 3.923, 16.559], [0.449, 7.066, 18.537], [2.422, 5.455, 20.85], [-0.09, 3.667, 22.23], [5.597, 1.58, 16.51], [7.781, 8.821, 21.196], [9.294, 1.702, 22.518], [2.569, 8.698, 16.885], [1.562, 6.878, 16.809], [9.416, 7.116, 17.157], [6.778, 10.615, 21.194], [3.13, 5.407, 17.114], [9.315, 5.492, 22.571], [-0.351, 8.955, 18.531], [4.795, 8.67, 20.412], [6.813, 7.186, 20.174], [2.347, 8.344, 18.923], [3.34, 7.045, 21.911], [3.706, 0.302, 21.098], [4.029, 1.636, 19.045], [4.559, 9.715, 18.044], [8.999, 3.857, 14.882], [6.439, 2.146, 19.621], [1.166, 9.086, 15.409], [0.086, 10.552, 22.124], [8.166, 9.117, 15.458], [7.904, 2.097, 15.159], [-0.189, 2.761, 12.264], [-0.296, 7.268, 14.261], [5.422, 9.706, 13.613], [9.022, 0.383, 17.141], [3.654, 4.467, 15.286], [5.598, 3.124, 14.933], [7.606, 2.278, 17.482]]}, "notes_on_the_results": {"known_limit": "Where our DFT code holds a lanthanide's 4f shell in the core, it uses pslibrary's PAW files with an added f projector. That projector was set by agreement with VASP, so a repeat in VASP isn't wholly independent. "}, "run_times": ["melt and quench of 2 cells with the learned potential PET-MAD, 64 runs (153 atoms): 2,595 to 5,361 s each on 4 vCPUs (AMD EPYC, Intel Xeon).", "r²SCAN relaxation in our DFT code, 128 runs (153 atoms): 208 to 2,687 s each on 16 vCPUs (AMD EPYC, Intel Xeon).", "HSE06 single point in our DFT code, 4 runs (153 atoms): 413 to 945 s each on 16 vCPUs (AMD EPYC, Intel Xeon)."]}